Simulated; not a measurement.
{"formula": "C20H18FeO", "space_group": "P2_1", "property": "Bader charges", "method": {"name": "r²SCAN+rVV10, with Bader's analysis of an all-electron density by linearised augmented plane waves (LAPW), on the structure that was relaxed by PAW", "program": "dft", "known_error": "We give no figure for the error by LAPW, which is used since the crystal has a C–C bond under 1.3 Å. How the electrons of a short C–C bond, triple or double, are divided between its two carbons is sensitive to the method and the basis, so those carbons' own charges are less sure than an element's mean."}, "notes": ["Sites are numbered by element in the order of the structure's list, and are given only where an element's atoms differ by 0.05 e or more.", "A Bader charge is not an oxidation state: in a salt it's usually smaller, and in an alloy it also counts how the atoms share the space.", "Our own script averages the atoms' charges, and gives any maximum of the density on a bond between two like atoms of a non-metal or metalloid to those atoms.", "The remaining notes are on the crystal's structure and ground state.", "In a crystal of molecules, the gap in r²SCAN+rVV10 was typically 35 to 45% narrower than by G₀W₀ in our tests."], "structure": {"cell": {"a": 7.257, "b": 10.399, "c": 9.671, "beta": 99.86}, "sites": [["Fe", "2a", 0.237, -0.001, 0.4242], ["H", "2a", 0.0433, 0.2009, 0.1312], ["H", "2a", 0.0664, 0.4638, 0.4404], ["H", "2a", 0.124, 0.574, 0.6957], ["H", "2a", 0.0889, 0.9473, 0.1427], ["H", "2a", 0.1006, 0.1659, 0.869], ["H", "2a", 0.181, 0.7702, 0.5583], ["H", "2a", 0.229, 0.5926, 0.1673], ["H", "2a", 0.2295, 0.2656, 0.3921], ["H", "2a", 0.2378, 0.1639, 0.6481], ["H", "2a", 0.3009, 0.3609, 0.1649], ["H", "2a", 0.268, 0.6507, 0.9329], ["H", "2a", 0.2797, 0.7618, 0.3031], ["H", "2a", 0.2913, 0.3401, 0.7979], ["H", "2a", 0.3578, 1.0069, 0.9065], ["H", "2a", 0.3432, 0.1532, 0.1466], ["H", "2a", 0.3882, 0.4385, 0.5646], ["H", "2a", 0.4699, 0.5425, 0.8187], ["H", "2a", 0.4736, 0.961, 0.6754], ["C", "2a", -0.007, 0.9319, 0.4703], ["C", "2a", 0.0124, 0.303, 0.1304], ["C", "2a", 0.0364, 0.491, 0.6654], ["C", "2a", 0.0692, 0.064, 0.869], ["C", "2a", 0.077, 0.9247, 0.2499], ["C", "2a", 0.1161, 0.5231, 0.1504], ["C", "2a", 0.1233, 0.8292, 0.4695], ["C", "2a", 0.1568, 0.3926, 0.15], ["C", "2a", 0.173, 0.8435, 0.8902], ["C", "2a", 0.1757, 0.825, 0.3338], ["C", "2a", 0.2135, 0.9746, 0.8897], ["C", "2a", 0.3158, 0.1861, 0.4359], ["C", "2a", 0.3275, 0.7443, 0.9101], ["C", "2a", 0.3224, 0.1333, 0.5726], ["C", "2a", 0.4016, 0.3101, 0.879], ["C", "2a", 0.4371, 0.1116, 0.3649], ["C", "2a", 0.4479, 0.0264, 0.5875], ["C", "2a", 0.4757, 0.7779, 0.0272], ["C", "2a", 0.4807, 0.5134, 0.5403], ["C", "2a", 0.4719, 0.1304, 0.2194], ["O", "2a", 0.3965, 0.7344, 0.7806]], "relaxed_in": "r²SCAN+rVV10", "starting_structure": "a measured one from the Crystallography Open Database"}, "values": {"mean_charges_e": {"Fe": 0.85, "H": 0.05, "C": -0.04, "O": -1.06}, "charges_of_unlike_sites_e": {"H1": 0.03, "H2": 0.06, "H3": 0.05, "H4": 0.05, "H5": 0.04, "H6": 0.08, "H7": 0.03, "H8": 0.06, "H9": 0.05, "H10": 0.05, "H11": 0.03, "H12": 0.06, "H13": 0.18, "H14": 0.04, "H15": 0.01, "H16": 0.05, "H17": 0.01, "H18": 0.06, "C1": -0.14, "C2": -0.02, "C3": -0.16, "C4": -0.02, "C5": -0.15, "C6": -0.03, "C7": -0.13, "C8": -0.02, "C9": -0.01, "C10": -0.13, "C11": -0.02, "C12": -0.13, "C13": 0.61, "C14": -0.13, "C15": -0.06, "C16": -0.11, "C17": -0.13, "C18": -0.31, "C19": -0.13, "C20": 0.51}, "mean_basin_volumes_Å3": {"Fe": 10.2, "H": 6.4, "C": 11.0, "O": 13.0}}, "ground_state": {"method": "r²SCAN+rVV10", "program": "dft", "energy_above_hull_meV_per_atom": 252, "magnetic_order": "none"}, "notes_on_the_results": {"notes": ["The DFT code warned that the density is so flat near the carbons of a short C–C bond that a maximum could easily appear or vanish there, and that even a small error or strain could then change such an atom's charge by over 1 e.", "The remaining notes are on the crystal's structure and ground state.", "Its volume ends 7% smaller than in the measured structure from which it began. The calculation leaves out thermal and zero-point expansion."]}, "run_times": {"this_property": ["r²SCAN+rVV10 all-electron LAPW single point with Bader charges (80 atoms, 60 k-points): 24 min on 16 vCPUs (Intel Xeon)."]}}